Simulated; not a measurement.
{"formula": "ScZr2Ga", "space_group": "P4/mmm", "property": "electric field gradients and quadrupole couplings", "method": {"name": "r²SCAN", "program": "dft", "known_error": "In our tests on 74 crystals, none a known magnet or with a U, 83 quadrupole couplings lay typically 10% from the measured ones, but small ones can be far off, and in four salts with nearly degenerate d orbitals Fe's Mössbauer splittings were mostly 1.6 to 3 times too large."}, "notes": ["The gradients are for atoms at rest. Vzz is the tensor's principal value of largest size. A coupling is the size of eQVzz/h, for the isotope's tabulated quadrupole moment Q (Stone, IAEA, INDC(NDS)-0833, 2021).", "The gradients are those of the magnetic state, whose order, uneven filling of the orbitals or slight distortion can give a site a gradient or an asymmetry that the structure's symmetry forbids. Where it makes a site's atoms differ, the largest is given. An NQR line leaves out the hyperfine field of that order, which would split it."], "caution": "Some of these results are doubtful; see the notes after them.", "values": {"sites": {"Sc": {"Vzz_1e21_V_per_m2": -0.68, "asymmetry": 0.0, "isotope": "45Sc", "quadrupole_coupling_size_MHz": 3.6, "highest_NQR_line_MHz": 0.771}, "Zr": {"Vzz_1e21_V_per_m2": -2.26, "asymmetry": 0.51, "isotope": "91Zr", "quadrupole_coupling_size_MHz": 9.63, "highest_NQR_line_MHz": 2.76}, "Ga": {"Vzz_1e21_V_per_m2": -1.0, "asymmetry": 0.0, "Vzz_axis": "along c", "isotope": "69Ga", "quadrupole_coupling_size_MHz": 4.14, "highest_NQR_line_MHz": 2.07}}}, "structure": {"cell": {"a": 4.332, "c": 4.361}, "sites": [["Sc", "1a", 0, 0, 0], ["Zr", "2e", 0, 0.5, 0.5], ["Ga", "1c", 0.5, 0.5, 0]], "relaxed_in": "r²SCAN", "starting_structure": "a calculated one from the Alexandria database"}, "ground_state": {"method": "r²SCAN", "program": "dft", "energy_above_hull_meV_per_atom": 83, "magnetic_order": "antiferromagnetic", "kind_of_order_is_decided_in_this_method": false}, "notes_on_the_results": {"notes": ["By Löwdin's projections, Ga's p orbital along the axis of Vzz holds 0.91 electrons, and the two across it 0.92 each on average. These counts move charge from anions to cations, so they compare only between sites with like neighbours, and to about 0.03 electron. In our tests an imbalance of under 0.2 electron followed the gradient poorly.", "At Sc and Zr, a coarser mesh of k-points may change the gradient by up to a quarter, or by 0.04 × 10²¹ V/m² where it is small.", "The remaining notes are on the crystal's structure and ground state.", "The magnetic order is undecided, since the lowest states are too close to rank with confidence. DFT often gives a metal weak moments that the real one lacks, so this one's may not be real."]}, "run_times": {"this_property": ["r²SCAN single point with electric field gradients, 2 runs (8 atoms, spin-polarised): 25 s (1,152 k-points) and 37 s (2,352 k-points) on 16 vCPUs (AMD EPYC).", "r²SCAN single point (8 atoms, 1,280 k-points, spin-polarised): 27 s on 16 vCPUs (AMD EPYC).", "Together these used 24 vCPU-minutes."]}}